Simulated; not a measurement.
{"formula": "Sr4NiZn3", "space_group": "Pmm2", "property": "plasma frequency and Fermi velocity", "method": {"name": "r²SCAN", "program": "The DFT code and BoltzTraP2 26.3.1", "known_error": "In our tests on 28 metals, its plasma frequencies missed the measured ones by 13% in the median and were mostly too high, most of all in the magnets Fe and FeSn, at 1.7 and 2.6 times the measured."}, "notes": ["BoltzTraP2 interpolated the bands from 408 irreducible k-points. The sums over the Fermi surface are at 300 K, without spin–orbit coupling. The plasma frequency is Drude's, unscreened. All electrons are taken to have one mean free path λ, which isn't calculated. Correlations that make electrons heavier are left out."], "structure": {"cell": {"a": 4.43, "b": 4.592, "c": 11.751}, "sites": [["Sr", "1a", 0, 0, 0], ["Sr", "1b", 0, 0.5, 0.4796], ["Sr", "1c", 0.5, 0, 0.7031], ["Sr", "1d", 0.5, 0.5, 0.2089], ["Ni", "1a", 0, 0, 0.3069], ["Zn", "1b", 0, 0.5, 0.7919], ["Zn", "1c", 0.5, 0, 0.3936], ["Zn", "1d", 0.5, 0.5, 0.9073]], "relaxed_in": "r²SCAN", "starting_structure": "a calculated one from the Alexandria database"}, "values": {"plasma_frequency_eV": 3.49, "rms_fermi_velocity_1e5_m_per_s": 4.62, "resistivity_times_mean_free_path_1e-16_ohm_m2": 20.5, "lowest_plasma_frequency_eV": 2.31, "highest_plasma_frequency_eV": 4.48, "resistivity_times_mean_free_path_along_best_axis_1e-16_ohm_m2": 13.3, "resistivity_times_mean_free_path_along_worst_axis_1e-16_ohm_m2": 40.5}, "ground_state": {"method": "r²SCAN", "program": "dft", "energy_above_hull_meV_per_atom": 32, "magnetic_order": "none"}, "notes_on_the_results": {"notes": ["The plasma frequency is 4.48 eV along a, 3.33 along b and 2.31 along c, with a root mean square of 3.49. On their own k-mesh, these sums have 0.65 states per eV and atom at the Fermi level.", "The resistivity times λ is 13.3 × 10⁻¹⁶ Ω m² along a, 21.4 along b and 40.5 along c, with a harmonic mean of 20.5."]}, "run_times": {"this_property": ["r²SCAN single point with band energies (8 atoms, 196 k-points, bands at 72 k-points): 45 s on 4 vCPUs (AMD EPYC).", "r²SCAN single point with band energies, 4 runs (8 atoms, 196 k-points): from 17 s (bands at 168 k-points) to 30 s (bands at 408 k-points) on 16 vCPUs (AMD EPYC), summing to 91 s.", "BoltzTraP2, band interpolation and Boltzmann transport, 3 runs (8 atoms, 7 bands): from 4 s (72 irreducible k-points) to 5 s (408 irreducible k-points) on 4 vCPUs (AMD EPYC), summing to 13 s.", "Together these used 28 vCPU-minutes."]}}